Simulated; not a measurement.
{"formula": "Cd3(BO3)2", "space_group": "Pnnm", "property": "quasiparticle band gap", "method": {"name": "G₀W₀ from r²SCAN, without phonons or spin–orbit coupling, but for the values that name the coupling", "program": "dft", "known_error": "In our tests on 25 oxides such as SnO₂, CaO and LaAlO₃, G₀W₀ from r²SCAN missed 12 measured band gaps by 0.4 eV on average, either way, and lay 0.3 above 13 edges of absorption."}, "notes": ["For the gap with spin–orbit coupling, each band edge is moved as the coupling moves it in r²SCAN.", "Excitons absorb light below this gap: by some tens of meV in a covalent semiconductor, by up to several tenths of an eV in an oxide, and by 1 to 4 eV where molecular ions or separate groups, such as NO₂⁻ or VO₄³⁻, hold them.", "The DFT code gives the quasiparticle levels, and our own scripts extrapolate them in plane waves and k-points and interpolate them onto a denser mesh of k-points."], "structure": {"cell": {"a": 4.789, "b": 5.994, "c": 9.033}, "sites": [["Cd", "2a", 0, 0, 0], ["Cd", "4f", 0, 0.5, 0.1886], ["B", "4g", 0.4655, 0.2594, 0], ["O", "4g", 0.2576, 0.6803, 0], ["O", "8h", 0.1793, 0.7179, 0.3692]], "relaxed_in": "r²SCAN", "starting_structure": "a measured one from the Crystallography Open Database"}, "values": {"band_gap_eV": 3.84, "gap_type": "direct", "valence_top_at": "Γ", "conduction_bottom_at": "Γ", "least_direct_gap_eV": 3.84, "numerical_error_eV": 0.09, "quasiparticle_weight_at_valence_top": 0.78, "quasiparticle_weight_at_conduction_bottom": 0.84, "gap_between_the_same_states_in_r²SCAN_eV": 2.11, "gap_between_the_same_states_with_bare_exchange_eV": 11.4, "band_gap_with_spin_orbit_eV": 3.84, "least_direct_gap_with_spin_orbit_eV": 3.84}, "ground_state": {"method": "r²SCAN", "program": "dft", "energy_above_hull_meV_per_atom": 0, "band_gap_eV": 2.11, "magnetic_order": "none"}, "notes_on_the_results": {"notes": ["On 24 k-points, with the screening and the empty bands cut off at 100 eV, G₀W₀'s gap is an unconverged 3.32 eV. Extrapolating the mesh, from 12 and 24 points, changes that by −0.01 eV. Extrapolating the basis, by runs with harder PAW files and cutoffs of up to 260 eV on a coarser mesh, and by a remainder that is fitted to higher cutoffs in small cells, changes it by +0.53 eV. The numerical error is about ±0.09 eV, mostly from the basis.", "Spin–orbit coupling changes r²SCAN's gap by under 0.02 eV."]}, "run_times": {"this_property": ["G₀W₀@r²SCAN quasiparticle energies with their ground state, 4 runs (22 atoms): from 18 s (2 k-points, 691 bands, 100 eV screening cutoff) to 92 s (2 k-points, 1,350 bands, 165 eV screening cutoff) on 4 vCPUs (Intel Xeon), summing to 3.7 min.", "G₀W₀@r²SCAN quasiparticle energies with their ground state, 2 runs (22 atoms): 20 s (24 k-points, 691 bands, 100 eV screening cutoff) and 38 s (2 k-points, 2,570 bands, 260 eV screening cutoff) on 16 vCPUs (Intel Xeon).", "r²SCAN single point with band energies (22 atoms, 36 k-points, bands at 10 k-points): 13 s on 4 vCPUs (Intel Xeon 6975P-C).", "r²SCAN+SOC single point with band energies (22 atoms, 36 k-points, with a search for the band edges over many further k-points): 3 s on one H100 GPU.", "Together these used 31 vCPU-minutes and 3 s of an H100."]}}